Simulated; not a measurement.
{"formula": "Ag2SnSiTe4", "space_group": "Fmm2", "property": "refractive index and optical absorption", "method": {"name": "r²SCAN+rVV10 by independent particles, moved to HSE06's gap, without excitons, local fields, phonons or spin–orbit coupling", "program": "dft", "known_error": "In our tests on 54 crystals with direct gaps over 1.2 eV, it missed the refractive index measured below the gap by 3% on average, while Abbe numbers were about a quarter too high, and absorption near the edge was often only half the measured."}, "notes": ["If p, d or f levels of Te form a band edge, spin–orbit coupling mixes them, which can brighten a weak or forbidden transition, though not one that parity forbids.", "The onsets share the error of HSE06's gap. In our tests on 80 compounds of Cu or Ag, HSE06 missed the measured gap by 0.35 eV on average, and was usually too narrow.", "Coordinates of k are in the reciprocal axes of the conventional cell.", "The remaining notes are on the crystal's structure and ground state.", "r²SCAN+rVV10 puts Cu's and Ag's filled d levels too high, so such a compound's gap is typically 0.6 to 1.1 eV too narrow, and can close."], "caution": "Some of these results are doubtful; see the notes after them.", "structure": {"cell": {"a": 8.393, "b": 10.128, "c": 11.712}, "sites": [["Ag", "8b", 0.25, 0.25, 0], ["Sn", "4a", 0, 0, 0.2207], ["Si", "4a", 0, 0, 0.7647], ["Te", "8c", 0, 0.2112, 0.6557], ["Te", "8d", 0.2421, 0, 0.8972]], "relaxed_in": "r²SCAN+rVV10", "starting_structure": "a calculated one from the Alexandria database"}, "values": {"refractive_index_at_long_wavelengths": 3.45, "electronic_permittivity": 11.9, "refractive_index_at_589_nm": 2.86, "refractive_index_at_589_nm_by_polarisation": {"along a": 3.36, "along b": 2.44, "along c": 3.6}, "birefringence_at_long_wavelengths": 1.127, "birefringence_at_589_nm": 1.159, "abbe_number": null, "onset_of_direct_absorption_at_1_per_μm_eV": 1.43, "onset_above_band_gap_eV": 0.7, "onset_of_direct_absorption_at_10_per_μm_eV": 1.53, "direct_absorption_at_589_nm_per_μm": 25, "efficiency_of_an_ideal_solar_cell_0.5_μm_thick_by_direct_absorption_percent": 13.6}, "ground_state": {"method": "r²SCAN+rVV10", "program": "dft", "energy_above_hull_meV_per_atom": 71, "magnetic_order": "none"}, "notes_on_the_results": {"notes": ["Every transition is moved up by 0.38 eV, which makes the least direct gap 0.88 eV, as in HSE06. The band gap in HSE06 is 0.73 eV, and without phonons nothing is absorbed between the two.", "The transition across r²SCAN+rVV10's least direct gap, at the zone-boundary point k = (1, 0, 0), is forbidden or nearly so: its Kane energy 2|p|²/m is under 0.01 eV. The first transition at that point whose mean Kane energy is 1 eV or more lies 2.01 eV higher.", "Direct absorption that is under 1 per μm, but can still matter in a thick piece, begins at the least direct gap of 0.88 eV.", "The polarisations' onsets lie close together: their spread, from where one reaches 1 per μm to where all do, is 0.06 eV.", "Up to 8 eV, the mean ε₂, smoothed, has peaks of 15 at 1.8 eV and 15 at 4.1 eV.", "Light of 589 nm lies above the direct gap, so the index there is the real part of a complex one, which we haven't tested and which can change fast with the wavelength. The mean index doesn't rise from 656 nm to 486, where it is 3.52 and 3.12, so it has no Abbe number.", "Sunlight (AM1.5G) offers 59.0 mA/cm² above the band gap of 0.73 eV, of which a film 500 nm thick on a mirror, with no reflection at its front, absorbs 33.9 by direct transitions. With only the radiative loss of a perfect absorber with that gap, a film's efficiency would be 13.6%.", "Spin–orbit coupling, which is left out, narrows the least direct gap by 0.07 eV, and may move the onsets by as much."]}, "run_times": {"this_property": ["HSE06 single point with band energies (8 atoms, 4×4×4 k-mesh, bands at 3 k-points): 51 s on 16 vCPUs (AMD EPYC).", "HSE06 single point (8 atoms, 4×4×4 k-mesh): 62 s on 16 vCPUs (AMD EPYC).", "r²SCAN+rVV10 single point with independent-particle optics, 2 runs (8 atoms, 147 k-points): 49 s (1 k-point for the optics, 12 empty bands) and 13 min (44 empty bands) on 4 vCPUs (AMD EPYC).", "Together these used 84 vCPU-minutes."]}}